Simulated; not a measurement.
{"material": "amorphous Ge₁₆Se₆₂Te₂₂", "nominal_atomic_percent": {"Ge": 16.0, "Se": 62.0, "Te": 22.0}, "how_its_cells_were_made": "A learned potential (a NEP) cooled 6 melts of about 100 atoms (starting temperature 1200 K) at 0.7 K/ps, under 0.3 GPa, and another, PET-MAD, annealed them. VASP, in r²SCAN+rVV10 without spin, then relaxed each glass's atoms and volume at 0 K. The melts were cooled under a load, which was chosen to bring six trial glasses near their measured densities. So fast a quench leaves more disorder than a real glass has, and the composition may really crystallise or unmix.", "cell": "Number 1 of 6. One cell's values scatter about the glass's.", "atoms_in_the_cell": {"Ge": 16, "Se": 62, "Te": 22}, "structure": {"method": "A learned potential's quench, last relaxed in r²SCAN+rVV10 by our DFT code.", "cubic_cell_side_angstrom": 14.73, "positions_angstrom": {"Ge": [[0.03, 10.46, 1.78], [5.41, 4.99, 6.63], [8.76, 9.04, 12.96], [11.96, 13.81, 7.85], [14.49, 6.0, 10.07], [7.47, 9.38, 4.68], [7.1, 9.98, 1.28], [10.21, 2.42, 13.49], [8.76, 1.91, 10.81], [8.83, 6.17, 6.42], [7.35, 5.02, 9.69], [4.05, 13.91, 5.69], [3.15, 2.47, 5.72], [12.41, 6.92, 7.1], [11.88, 12.99, 1.31], [6.55, 11.95, 7.11]], "Se": [[4.93, 2.79, 7.29], [8.96, 0.5, 8.93], [5.29, 8.64, 4.15], [5.87, 14.22, 7.23], [9.36, 5.07, 8.44], [1.63, 4.25, 6.16], [6.43, 12.73, 10.46], [13.54, 0.82, 8.31], [11.68, 13.89, 13.84], [8.8, 9.12, 2.75], [8.52, 0.84, 12.91], [13.7, 7.17, 0.69], [7.22, 5.12, 5.05], [1.51, 11.45, 0.17], [4.59, 10.65, 7.44], [14.4, 12.96, 10.61], [11.3, 8.45, 8.55], [5.02, 10.22, 2.43], [14.09, 8.19, 5.96], [13.91, 5.24, 3.72], [4.86, 14.55, 3.59], [1.92, 4.98, 10.16], [0.8, 8.18, 1.7], [8.36, 1.94, 3.26], [13.59, 14.23, 2.37], [12.36, 6.57, 2.54], [0.58, 11.1, 3.99], [2.78, 11.27, 11.33], [13.58, 11.07, 11.77], [4.38, 6.14, 1.29], [7.26, 12.02, 0.17], [10.57, 3.35, 11.3], [7.71, 11.3, 9.1], [4.32, 6.82, 11.89], [10.79, 14.31, 5.81], [13.5, 5.64, 12.18], [6.65, 2.83, 10.18], [8.23, 8.49, 6.74], [13.67, 1.78, 6.15], [6.14, 3.78, 13.73], [10.51, 7.64, 13.79], [1.8, 0.33, 0.98], [10.53, 13.67, 9.75], [9.92, 12.99, 2.71], [13.23, 5.03, 8.26], [4.22, 0.36, 11.09], [5.64, 6.26, 8.61], [1.1, 7.78, 7.52], [2.64, 4.9, 2.36], [6.24, 4.81, 1.21], [9.55, 4.17, 0.25], [7.63, 11.73, 5.04], [2.18, 0.42, 6.46], [13.01, 11.69, 7.5], [3.3, 11.61, 5.7], [6.86, 8.37, 14.28], [10.96, 5.94, 5.4], [0.29, 8.31, 9.68], [12.18, 1.39, 14.4], [11.3, 10.78, 11.2], [2.7, 12.96, 1.54], [7.78, 6.05, 11.74]], "Te": [[9.42, 11.55, 13.12], [3.89, 4.45, 12.7], [4.78, 10.29, 12.74], [3.93, 1.5, 14.71], [4.01, 2.32, 3.28], [1.2, 3.85, 0.42], [8.0, 8.35, 10.61], [2.99, 8.39, 13.46], [8.27, 14.62, 1.73], [10.35, 3.33, 2.51], [0.62, 14.32, 12.61], [14.21, 3.06, 2.45], [1.26, 2.6, 9.63], [11.2, 2.14, 5.82], [10.91, 10.3, 6.86], [12.3, 10.43, 0.99], [14.41, 2.02, 11.89], [13.46, 12.85, 4.53], [3.33, 5.98, 5.37], [3.9, 12.9, 9.74], [4.93, 14.09, 13.36], [12.21, 7.99, 11.91]]}}, "density": {"method": "The volume that VASP's r²SCAN+rVV10 gave after the learned potential's quench.", "known_error": "It was about 4% under the measured density in 32 chalcogenide glasses and films.", "g_per_cm3": 4.61}, "thermal_conductivity": {"method": "Calculated by the harmonic theory of Allen and Feldman, in r²SCAN+rVV10 without spin, by our plane-wave PAW DFT code. That relaxed the cell's atoms again at its volume, to 0.003 eV/Å, and found its force constants by perturbation theory, at 300 eV and Γ. They were interpolated to 4×4×4 wavevectors, with the long-ranged forces of the Born charges. A mode's diffusivity sums its couplings to the others by the heat flux, and we gave that sum's delta function a Gaussian's standard deviation of 0.33 meV, which is four spacings of the lower half of the modes. The modes have Bose–Einstein statistics, and the structure is frozen at every temperature. Anharmonicity, the long free paths of sound waves, any electrons' heat and a film's interfaces are left out.", "known_error": "It usually reads low, and it failed its check on changes. For about 35 chalcogenide glasses and films at room temperature, it gave a median of about 0.75 of the measured value, and 0.6 to 1.15 for eight in ten. Most bulk selenides read about 0.7, as did Ge₂Sb₂Te₅, the best-measured film, while one laboratory's films and two Te-rich glasses mostly read high. It followed the changes among bulk Ge–Ga–Se glasses, but among like tellurides it did worse than assuming none. Other temperatures are unchecked, and many such glasses soften or crystallise below 600 K.", "cautions": ["Some of these results are doubtful; see the notes after them."], "at_300_k_w_per_m_k": 0.125, "along_x_y_and_z_at_300_k_w_per_m_k": [0.104, 0.138, 0.134], "by_temperature_w_per_m_k": {"100 K": 0.116, "150 K": 0.121, "200 K": 0.123, "250 K": 0.124, "300 K": 0.125, "400 K": 0.126, "500 K": 0.126, "600 K": 0.126}, "notes_on_the_results": {"cautions": ["In this cell, some interpolated modes away from Γ are imaginary, and are left out."]}}, "dielectric_response": {"method": "Perturbation theory in r²SCAN+rVV10 by our DFT code, on one shifted k-point, with the ions' part from the harmonic modes at Γ. One soft mode can dominate that part in a cell.", "known_error": "These weren't checked against measurements, and defect levels in a quenched cell's gap can inflate them. In 99 chalcogenide cells the electronic constant was a median 6% above that of a method in VASP, and the static one 9%. In this cell, the program warned that the k-points may be too few for this response.", "electronic_dielectric_constant": 8.29, "static_dielectric_constant": 11.8, "mean_born_charges_e": {"Ge": 2.39, "Se": -0.86, "Te": 0.69}}, "run_times": ["r²SCAN+rVV10 relaxation, perturbation theory with a field and Allen–Feldman sums in our DFT code (100 atoms): 1,205 s on 16 vCPUs (AMD EPYC)."]}